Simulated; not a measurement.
{"formula": "TaIr3Ga2", "space_group": "P4/mmm", "property": "optical response and colour of a metal", "method": {"name": "r²SCAN", "program": "dft", "known_error": "In our tests on 21 metals, its reflectance near 633 nm missed the measured one by 4 percentage points in the median, but by 19 to 28 in copper, TiN and AuAl₂, and in an earlier test by 38 in VN."}, "notes": ["The spectrum is that of independent particles, without local fields or spin–orbit coupling. The free electrons' damping isn't calculated, but taken as 0.1 eV. The transitions between bands are smeared by 0.1 eV, and their lifetimes, which would smooth peaks and dips, are left out.", "A reflectance is a flat surface's at normal incidence, and the colour is that of its mirror reflection in daylight. They and ε are means over polarisations. The film is free-standing and has that mean ε, and the sunlight is AM1.5G. The sphere is far smaller than the wavelength, and a value for a range is a mean over photon energy. The dip is the lowest clear local minimum from 390 to 750 nm, and its place is only rough.", "The lowest plasmon is taken as the first energy at which ε₁ rises through zero with an ε₂ under 2, or under 5 if that zero is sharp. The strongest peak of energy loss can lie far higher. Over 8 eV ε₁ often grazes zero, so the plasmon can be many eV wide, and another zero could have counted. Its energy hasn't been tested against measurement."], "values": {"unscreened_plasma_energy_of_free_electrons_eV": 6.06, "polarisation_of_plasmon_and_onset": "none, as they are those of the mean ε", "lowest_plasmon_eV": 22.96, "interband_onset_eV": null, "reflectance_percent": {"450 nm": 45, "550 nm": 55, "633 nm": 51, "650 nm": 50}, "permittivity_at_633_nm": {"ε1": 8.0, "ε2": 22}, "dip_in_reflectance": {"wavelength_nm": 400, "reflectance_percent": 42}, "interband_ε2": {"0.5 eV": 18, "0.75 eV": 12, "1 eV": 9.2, "1.25 eV": 11, "1.5 eV": 15, "2 eV": 21, "3 eV": 13, "5 eV": 9.9}, "colour_CIELAB": {"L*": 78, "a*": -6, "b*": 7, "C*": 10}, "sunlight_absorbed_by_an_opaque_piece_percent": 45, "daylight_through_a_10_nm_film_percent": 20, "width_of_hyperbolic_range_eV": 0.0, "absorption_of_a_small_sphere_in_water_um2_per_um3": {"400 to 700 nm": 13, "700 to 1350 nm": 7.3}, "mean_interband_ε2_from_800_to_2500_nm": 12}, "structure": {"cell": {"a": 2.917, "c": 10.178}, "sites": [["Ta", "1a", 0, 0, 0], ["Ir", "1d", 0.5, 0.5, 0.5], ["Ir", "2h", 0.5, 0.5, 0.1875], ["Ga", "2g", 0, 0, 0.3424]], "relaxed_in": "r²SCAN", "starting_structure": "a calculated one from the Alexandria database"}, "ground_state": {"method": "r²SCAN", "program": "dft", "energy_above_hull_meV_per_atom": 50, "magnetic_order": "none"}, "notes_on_the_results": {"notes": ["The free electrons' plasma energy is 6.06 eV (6.1 across c and 6.0 along c). The mean ε₁ first rises through zero at 1.24 eV, but with an ε₂ of 13 that is too damped to count as a plasmon. The lowest zero that is sharp, or has little loss, is the plasmon at 22.96 eV.", "Up to 8 eV, the mean ε₂ of the transitions between bands has a local peak of 23 at 2.2 eV. It is already over 1 at 0.3 eV, the lowest energy that is looked at, so no onset is given. A clear window, in which it stays under 1 just above the plasmon, is looked for only where the plasmon lies under 5 eV.", "At 633 nm, by axis, ε is 12 + 17i across c and −0.58 + 30i along c. Depending on the polarisation, it reflects 46% across c and 60% along c, a contrast of 14 points.", "Between 0.5 and 5 eV, a small sphere of it in water absorbs with its most prominent peak at 1.20 eV, where its cross-section for each volume is 11 μm² per μm³ and ε is −4.0 + 10i for the polarisation that absorbs most. By 5 eV that cross-section has risen further, to 47. The sphere's plasmon needs ε₁ near −3.5 and a small ε₂.", "From 1.94 eV to 2.98 eV, ε₁ is negative for one polarisation and positive for another, and that is the widest of several such stretches. But to count as hyperbolic it has to be larger in size than ε₂ in both, and no such range is 0.05 eV wide. Within that stretch it comes nearest at 2.29 eV, where ε is 6.9 + 24i across c and −6.2 + 23i along c."]}, "run_times": {"this_property": ["r²SCAN single point with independent-particle optics (6 atoms, 726 k-points, 363-point k-mesh for the optics, 94 bands, k·p interpolation between the k-points): 51 s on 4 vCPUs (Intel Xeon)."]}}